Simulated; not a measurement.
{"formula": "Mg6In5Sn", "space_group": "Immm", "property": "surface energy and work function", "of": {"face": "(1 2 3)", "termination": "Mg6In5Sn, with Mg6In5Sn at 2.60 Å beneath it as cut"}, "method": {"name": "r²SCAN on a slab", "program": "dft", "known_error": "In our r²SCAN tests, work functions were 0.2 eV too low on average and up to 0.7 (37 faces of 16 crystals), and five elements' mean surface energies within 21% of measurement; compounds' are untested."}, "notes": ["The surface stress is rough: in our test on one face of a metal, it went from 0.8 to 1.9 N/m with the mesh and the thickness.", "The slab is bare and stoichiometric. A learned potential (PET-OMat) chose its cut and starting positions, from which r²SCAN relaxed it. A reconstruction may have been missed, and no other thickness was tried.", "The values leave out spin–orbit coupling."], "values": {"surface_energy_J_per_m2": 0.5, "work_function_eV": 3.83, "tensile_surface_stress_averaged_over_directions_N_per_m": 1.1, "outer_atoms_move_out_from_slab_middle_A": {"In": 0.05, "Mg": -0.01, "Sn": 0.01}}, "structure": {"cell": {"a": 4.574, "b": 8.734, "c": 13.709}, "sites": [["Mg", "4g", 0, 0.2511, 0], ["Mg", "8l", 0, 0.2492, 0.3336], ["In", "2b", 0, 0.5, 0.5], ["In", "4i", 0, 0, 0.165], ["In", "4j", 0.5, 0, 0.3296], ["Sn", "2c", 0.5, 0.5, 0]], "relaxed_in": "r²SCAN", "starting_structure": "a calculated one from the Alexandria database", "slab": {"atoms": 60, "thickness_A": 13.0, "surface_cell": {"a": 8.44, "b": 12.65, "gamma": 99.3}}}, "ground_state": {"method": "r²SCAN", "program": "dft", "energy_above_hull_meV_per_atom": 31, "magnetic_order": "none"}, "notes_on_the_results": {"notes": ["The cut breaks 19.0 Mg–In (3.13 to 3.19 Å), 5.7 Mg–Mg (3.23 to 3.24 Å), 3.8 In–In (3.21 to 3.22 Å), 3.8 Mg–Sn (3.15 to 3.16 Å) and 1.9 In–Sn (3.27 Å) bonds per nm², for the two new faces together."]}, "run_times": {"this_property": ["The learned potential PET-OMat, first guess at the structure, which DFT may not use (12 atoms): 11 s on 4 vCPUs (AMD EPYC).", "The learned potential PET-OMat, screening and relaxations of candidate slabs, 3 runs (at most 112 atoms): from 29 s (1 face) to 4.0 min (15 faces) on 16 vCPUs (AMD EPYC), summing to 5.3 min.", "r²SCAN relaxation in a fixed cell, 5 runs (cell with vacuum): from 48 s (60 atoms, 15 k-points, 5 steps) to 3.1 min (60 atoms, 15 k-points, 4 steps) on 16 vCPUs, summing to 8.5 min.", "r²SCAN single point, 10 runs: from 46 s (60 atoms, 28 k-points, cell with vacuum) to 3.4 min (60 atoms, 35 k-points, cell with vacuum) on 16 vCPUs, summing to 16 min.", "Together these used 8.0 vCPU-hours.", "These runs were for 5 cuts of its faces together."]}}